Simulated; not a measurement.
{"formula": "Bi3Al5O12", "space_group": "Ia-3d", "property": "effective masses", "method": {"name": "r²SCAN without spin–orbit coupling or phonons, as the bare bands' conductivity masses, averaged over each edge's carriers at 300 K", "program": "The DFT code and BoltzTraP2 26.3.1", "known_error": "Without spin–orbit coupling, masses in compounds of Tl, Pb, Bi, Po or At can be far off, and in our tests on two lead chalcogenides were about four times the measured ones or more."}, "notes": ["The distance to the next band is the least at one k-point, among the states within 0.1 eV of the edge.", "Spin–orbit coupling on its heavy atoms can change the masses markedly.", "The remaining notes are on the crystal's structure and ground state.", "With spin–orbit coupling a gap in r²SCAN is usually too narrow, so it needn't be nearer the real one than the gap without."], "caution": "The crystal's structure or ground state is in some doubt; see the notes after the results.", "structure": {"cell": {"a": 12.269}, "sites": [["Bi", "24c", 0.125, 0, 0.25], ["Al", "16a", 0, 0, 0], ["Al", "24d", 0.375, 0, 0.25], ["O", "96h", 0.0343, 0.0464, 0.6468]], "relaxed_in": "r²SCAN", "starting_structure": "a calculated one from the Alexandria database"}, "values": {"electron_mass_mₑ": 2.3, "electron_density_of_states_mass_mₑ": 3.7, "effective_density_of_conduction_states_at_300_K_per_cm3": 1.8e+20, "conduction_bottom_at": "H", "distance_to_the_next_conduction_band_eV": 0.0, "hole_mass_mₑ": 1.4, "hole_density_of_states_mass_mₑ": 2.2, "effective_density_of_valence_states_at_300_K_per_cm3": 8e+19, "valence_top_at": "Γ", "distance_to_the_next_valence_band_eV": 0.0}, "ground_state": {"method": "r²SCAN", "program": "dft", "energy_above_hull_meV_per_atom": 59, "magnetic_order": "none"}, "notes_on_the_results": {"notes": ["Two bands meet at the conduction bottom, to within 5 meV.", "Two bands meet at the valence top, to within 5 meV.", "The remaining notes are on the crystal's structure and ground state.", "The ground state's band edges weren't searched for again with spin–orbit coupling, so its gap with that may be too wide.", "Without spin–orbit coupling, a wide gap in r²SCAN of an oxide of Bi is typically within about 10% of the measured edge of absorption."]}, "run_times": {"this_property": ["r²SCAN single point with band energies, 6 runs (80 atoms, 3×3×3 k-mesh): from 10 s (bands at 1 k-point) to 4.1 min (bands at 320 k-points) on 16 vCPUs (AMD EPYC), summing to 10 min.", "BoltzTraP2, band interpolation and Boltzmann transport (80 atoms, 15 bands, 108 irreducible k-points): 4 s on 4 vCPUs (AMD EPYC).", "Together these used 2.7 vCPU-hours."]}}